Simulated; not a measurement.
{"formula": "PbU4O12", "space_group": "C2/m", "property": "magnetic ground state among collinear orders", "method": {"name": "r²SCAN+U (U = 1 eV on uranium)", "program": "dft", "known_error": "On oxides and halides of Ce and uranium we have tested it on only two measured magnets, which are too few to give its error."}, "notes": ["The moments are spins alone, and a site's is that within a sphere whose radius is about 0.4 of its atom's shortest bond.", "A label such as U1 counts that element's sites, in the structure's order.", "The values with spin–orbit coupling rest on a further run, with no atom moved and the spins started along c. All the others leave it out. A small change in an actinide's spin doesn't show that the coupling matters little.", "The moments on uranium are the spins alone, without the orbital moment, which opposes the spin and is usually as large or larger. The real moments on uranium, and their order, may be quite different, or they may vanish.", "In our tests on UO₂, CeO₂ and CeF₃, the gap in r²SCAN+U was about 1 to 3 eV too narrow (against the measured gaps in Chen and Kaltsoyannis, J. Phys. Chem. C 126, 11426, 2022; Lukens et al., Chemical Science, 2023; and Itoh et al., Journal of Luminescence, 2009).", "With spin–orbit coupling a gap in r²SCAN+U is usually too narrow, so it needn't be nearer the real one than the gap without.", "With a U, an order of the f orbitals can distort a crystal far more than it really does."], "caution": "Some of these results are doubtful; see the notes after them.", "values": {"magnetic_order": "antiferromagnetic", "kind_of_order_is_decided_in_this_method": true, "net_moment_μB_per_formula_unit": 0.0, "site_moments_μB": {"U1": [0.9, -0.9]}, "with_spin_orbit": {"sizes_of_spin_moments_μB": {"U": {"from": 0.0, "to": 0.83}}}, "without_it_on_the_same_k_points": {"sizes_of_spin_moments_μB": {"U": {"from": 0.0, "to": 0.9}}}, "list_of_orders": [{"order": "the ground state's order (spins opposed in all of the U1–U1 pairs at 4.21 Å, all at 5.90 Å and all at 5.92 Å)", "energy_meV_per_magnetic_atom": -5.2}, {"order": "spins opposed in all of the U1–U1 pairs at 4.21 Å, none at 5.90 Å and none at 5.92 Å", "energy_meV_per_magnetic_atom": -5.1}, {"order": "spins opposed in all of the U1–U1 pairs at 4.21 Å, all at 5.90 Å and none at 5.92 Å", "energy_meV_per_magnetic_atom": -5.0}, {"order": "spins opposed in all of the U1–U1 pairs at 4.21 Å, none at 5.90 Å and all at 5.92 Å", "energy_meV_per_magnetic_atom": -4.9}, {"order": "parallel spins", "energy_meV_per_magnetic_atom": 0}]}, "structure": {"cell": {"a": 11.803, "b": 8.411, "c": 8.311, "beta": 134.55}, "sites": [["Pb", "2a", 0, 0, 0], ["U", "4e", 0.25, 0.25, 0], ["U", "4f", 0.25, 0.25, 0.5], ["O", "4i", 0.2413, 0, 0.4498], ["O", "4i", 0.2451, 0, 0.0367], ["O", "8j", 0.0037, 0.2431, 0.7949], ["O", "8j", 0.2231, 0.2227, 0.7063]], "relaxed_in": "r²SCAN+U (U = 1 eV on uranium)", "starting_structure": "a calculated one from the Alexandria database"}, "ground_state": {"method": "r²SCAN+U", "program": "dft", "energy_above_hull_meV_per_atom": 47}, "notes_on_the_results": {"notes": ["By their coarse meshes of k-points, the list's energies can be several meV off.", "The crystal's relaxation began in space group I4/mmm with 17 atoms in the primitive cell, and didn't keep that symmetry.", "Spins are opposed in all of the U1–U1 pairs at 4.21 Å and in all at 5.90 Å. The spins form alternating (110) layers, 3.0 Å apart. The pairs that O bridges at over 140° are U–O–U at 4.21 Å (161°), all opposed.", "This is the lowest state found from nine collinear starts. The list's distances and energies, per magnetic atom, are from rougher runs with fewer k-points, on the structure relaxed from parallel spins. With the full k-points, and relaxed only where that promised a gain, this state lies 5.2 meV per magnetic atom below parallel spins. Relaxing this order promised next to no gain, so its structure is the one to which the parallel start relaxed. The list leaves out further states, from −0.1 up. The atoms that count as magnetic here are half of the U.", "The electrons with a U may settle in several states, and this is the lowest that a search found in this cell. The orbitals with a U have less symmetry than the starting structure, and the atoms were free to follow. A run that starts from free atoms' orbitals, with high parallel spins, ends instead in a metal. That lies 18 meV per atom above the lowest state that a search of the orbitals finds, with both on a starting guess that a learned potential had relaxed and DFT hadn't."]}}